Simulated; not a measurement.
{"formula": "Ra2La2MnW2O12", "space_group": "R-3m", "property": "magnetic ground state among collinear orders", "method": {"name": "r²SCAN+U (U = 1.7 eV on Mn and 3 eV on W)", "program": "dft", "known_error": "On oxides and halides with a U in our tests, it told rightly whether a magnet has a net moment or is an antiferromagnet in 158 of 184, missed measured ordered moments by 0.3 μB on average, and gave an order to 10 of 11 that really have none."}, "notes": ["The moments are spins alone, and a site's is that within a sphere whose radius is about 0.4 of its atom's shortest bond.", "The values with spin–orbit coupling rest on a further run, with no atom moved and the spins started along c. All the others leave it out.", "Nearly all the compounds of Ra from which the hull is built are copies of like elements' compounds, so a missing competing phase is likelier than usual.", "In our tests on oxides of divalent Mn or Ni, the gap in r²SCAN with a U was mostly too narrow, by up to 1.8 eV.", "The nearest spins form triangles, whose three spins can't all be opposed. So a non-collinear order, which this search leaves out, may be lower."], "caution": "Some of these results are doubtful; see the notes after them.", "values": {"magnetic_order": "antiferromagnetic", "kind_of_order_is_decided_in_this_method": true, "net_moment_μB_per_formula_unit": 0.0, "site_moments_μB": {"Mn": [4.12, -4.12]}, "with_spin_orbit": {"sizes_of_spin_moments_μB": {"Mn": 4.11}}, "without_it_on_the_same_k_points": {"sizes_of_spin_moments_μB": {"Mn": 4.12}}, "list_of_orders": [{"order": "the ground state's order (spins opposed in 2/3 of the Mn–Mn pairs at 5.77 Å and 2/3 at 9.86 Å)", "energy_meV_per_magnetic_atom": -3.7}, {"order": "spins opposed in 2/3 of the Mn–Mn pairs at 5.77 Å and 1/3 at 9.86 Å", "energy_meV_per_magnetic_atom": -3.6}, {"order": "parallel spins", "energy_meV_per_magnetic_atom": 0}, {"order": "spins opposed in none of the Mn–Mn pairs at 5.77 Å and all at 9.86 Å", "energy_meV_per_magnetic_atom": 0.0}]}, "structure": {"cell": {"a": 5.767, "c": 27.847}, "sites": [["Ra", "6c", 0, 0, 0.1331], ["La", "6c", 0, 0, 0.2953], ["Mn", "3a", 0, 0, 0], ["W", "6c", 0, 0, 0.4182], ["O", "18h", 0.1508, 0.8492, 0.6289], ["O", "18h", 0.164, 0.836, 0.4491]], "relaxed_in": "r²SCAN+U (U = 1.7 eV on Mn and 3 eV on W)", "starting_structure": "a guess, made by putting other elements into another crystal's structure, with its cell estimated from like compounds, by learned potentials and a fit to DFT's volumes"}, "ground_state": {"method": "r²SCAN+U", "program": "dft", "energy_above_hull_meV_per_atom": 35}, "notes_on_the_results": {"notes": ["By their coarse meshes of k-points, the list's energies can be several meV off.", "Spins are opposed in 2/3 of the Mn–Mn pairs at 5.77 Å. The spins form alternating (012) layers, 4.7 Å apart.", "This is the lowest state found from four collinear starts. The list's distances and energies, per Mn, are from rougher runs with fewer k-points, on the structure relaxed from parallel spins. With the full k-points, and relaxed only where that promised a gain, this state lies 3.4 meV per Mn below parallel spins. Relaxing this order promised next to no gain, so its structure is the one to which the parallel start relaxed."]}}